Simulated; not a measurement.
{"subject": "Segregation of B in place of Si, at charge 0, to the Σ9 (221)[1-10] symmetric tilt boundary of Si (diamond)", "series": ["Guests in place of Si at the Σ9 (221)[1-10] symmetric tilt boundary of Si (diamond), in which the guest or its charge changes", "B in place of Si, at charge 0, at the grain boundaries of Si (diamond), in which the boundary changes"], "method": "Plane-wave PAW r²SCAN, at a cutoff of 300 eV, with no spin–orbit coupling, zero-point energy or entropy. The periodic cell has 204 sites and one guest for every 1.33 nm² of the boundary, 11.5 Å from its images. Its size is fixed, and its second boundary is 15.5 Å away. The learned potential PET-MAD proposed forms at the boundary from 39 starts. r²SCAN relaxed 9 of those forms, mostly the likeliest to be lowest, and then 9 distortions of its lowest. The perfect crystal, in a cell of 216 sites, was searched likewise. Throughout, the perfect crystal included, the guest replaces one Si atom. It may prefer another sort of site, which isn't compared here. A guest beside a vacancy wasn't tried, and a large one may lie lower there. Relaxations ran to 0.015 eV/Å, looser than the program's default, on 4 k-points with a Gaussian smearing of 0.01 eV. Each energy is a single point, with a search for lower electronic states, extrapolated to no smearing. The other cells' meshes are about as dense. The other methods are such single points on r²SCAN's lowest structures, scaled to their own volume of Si: HSE06 (300 eV, lengths × 0.999), DD-PBE0 (300 eV, lengths × 1.0024) and PBEsol (300 eV, lengths × 0.9978). DD-PBE0 is the dielectric-dependent hybrid, with 8.5% of exact exchange, from r²SCAN's ε∞ of the crystal. The hybrids' search is the program's lighter one, without its test of stability. Levels are one-electron energies, averaged over the k-points and counted from the perfect crystal's valence edge in the same method. Up to four near the gap are listed, if they lie in it or have a fifth of their weight near the guest. Neighbours are an element's atoms up to 1.25 times as far as its nearest. A segregation energy is a form's energy less that of the guest's lowest form in the perfect crystal, so a negative one means that the boundary binds it. For that, the perfect crystal's form was copied to places in the middle of a grain of the same cell and relaxed there, and their mean is the zero. The other methods take one copy, and are corrected by how far that lies from the mean in r²SCAN. Whether the guest would dissolve or precipitate isn't tested.", "known_errors": "In our tests on 11 cases in semiconductors, twice the area moved the lowest segregation energy by 0.02 eV on average (5% of the mean size, and at most 0.15 eV). Harder searches on other potentials found a form over 0.05 eV lower, in the bulk or at the boundary, in none of 20 random cases.", "lab_check": "Too few measurements could be compared to pass or fail our segregation energies in semiconductors. The mean error of r²SCAN was 0.62 eV for 3 enthalpies in polycrystalline Si (52% of their size, with all of ours too weakly bound). The median of three of our higher-energy boundaries stood for a polycrystal.", "clean_boundary": {"method": "r²SCAN", "crystal": "diamond", "sigma": 9, "disorientation_deg": 38.94, "energy_J_m2": 0.226, "excess_volume_A": 0.08, "roomiest_hole_radius_A": 2.63, "roomiest_hole_radius_in_the_bulk_A": 2.36, "repeat_in_coincidence_cells": 1, "found_by": "A search of 747 trials on interatomic potentials, ranked by the learned PET-MAD, varied the grains' slide, the boundary's number of atoms and its repeat, at the crystal's composition. r²SCAN relaxed the lowest candidates, and this is the lowest of those that ended soundly, or the simplest that ties with it."}, "gap_of_the_perfect_crystal_eV": {"r²SCAN": 0.77, "HSE06": 1.13, "DD-PBE0": 0.99, "PBEsol": 0.47}, "doubts": ["Some of these results are doubtful; see the notes after them."], "in_the_perfect_crystal": [{"form": "in place of Si", "note": "An electron or hole lies mostly in the host's states.", "r²SCAN": {"site_without_the_guest": {"neighbours": "4 Si at a mean 2.36 Å", "Voronoi_volume_A3": 20.2}, "guest_to_neighbours_A": {"Si": [2.08, 2.08, 2.08, 2.08]}, "guest_Voronoi_volume_A3": 14.9, "largest_move_of_the_host_A": 0.27, "guest_Bader_charge_e": -1.44, "levels": []}}], "in_a_grains_middle": [{"form": "in place of Si", "note": "An electron or hole lies mostly in the host's states.", "r²SCAN": {"site_without_the_guest": {"neighbours": "4 Si at a mean 2.36 Å", "Voronoi_volume_A3": 20.3}, "guest_to_neighbours_A": {"Si": [2.08, 2.09, 2.09, 2.1]}, "guest_Voronoi_volume_A3": 15.0, "largest_move_of_the_host_A": 0.28, "guest_Bader_charge_e": -1.32, "levels": [], "copies_from_their_mean_eV": [-0.1, -0.1, 0.05, 0.05, 0.05, 0.05]}, "HSE06": {"levels": []}}], "at_the_boundary": [{"form": "in place of Si, 2.7 Å from the plane (the tightest site)", "such_places_per_nm2": 4.5, "note": "An electron or hole lies mostly in the host's states.", "r²SCAN": {"site_without_the_guest": {"neighbours": "4 Si at a mean 2.34 Å", "Voronoi_volume_A3": 19.4}, "guest_to_neighbours_A": {"Si": [2.03, 2.05, 2.07, 2.08]}, "guest_Voronoi_volume_A3": 14.2, "largest_move_of_the_host_A": 0.29, "guest_Bader_charge_e": -1.74, "levels": [], "segregation_energy_eV": -0.19}, "HSE06": {"levels": []}}, {"form": "in place of Si, 1.6 Å from the plane", "such_places_per_nm2": 4.5, "note": "An electron or hole lies mostly in the host's states.", "r²SCAN": {"site_without_the_guest": {"neighbours": "4 Si at a mean 2.34 Å", "Voronoi_volume_A3": 20.0}, "guest_to_neighbours_A": {"Si": [2.05, 2.07, 2.08, 2.08]}, "guest_Voronoi_volume_A3": 14.7, "largest_move_of_the_host_A": 0.28, "guest_Bader_charge_e": -1.6, "levels": [], "segregation_energy_eV": -0.16}}, {"form": "in place of Si, 1.2 Å from the plane", "such_places_per_nm2": 4.5, "note": "An electron or hole lies mostly in the host's states.", "r²SCAN": {"site_without_the_guest": {"neighbours": "4 Si at a mean 2.34 Å", "Voronoi_volume_A3": 20.2}, "guest_to_neighbours_A": {"Si": [2.06, 2.06, 2.07, 2.08]}, "guest_Voronoi_volume_A3": 14.9, "largest_move_of_the_host_A": 0.29, "guest_Bader_charge_e": -1.66, "levels": [], "segregation_energy_eV": -0.14}}, {"form": "in place of Si, 3.9 Å from the plane", "such_places_per_nm2": 4.5, "note": "An electron or hole lies mostly in the host's states.", "r²SCAN": {"site_without_the_guest": {"neighbours": "4 Si at a mean 2.36 Å", "Voronoi_volume_A3": 20.3}, "guest_to_neighbours_A": {"Si": [2.08, 2.08, 2.09, 2.1]}, "guest_Voronoi_volume_A3": 15.0, "largest_move_of_the_host_A": 0.29, "guest_Bader_charge_e": -1.37, "levels": [], "segregation_energy_eV": 0.03}}, {"form": "in place of Si, 2.9 Å from the plane", "such_places_per_nm2": 4.5, "note": "An electron or hole lies mostly in the host's states.", "r²SCAN": {"site_without_the_guest": {"neighbours": "4 Si at a mean 2.36 Å", "Voronoi_volume_A3": 20.5}, "guest_to_neighbours_A": {"Si": [2.09, 2.09, 2.1, 2.1]}, "guest_Voronoi_volume_A3": 15.1, "largest_move_of_the_host_A": 0.27, "guest_Bader_charge_e": -1.27, "levels": [], "segregation_energy_eV": 0.04}}, {"form": "in place of Si, 0.7 Å from the plane", "such_places_per_nm2": 4.5, "note": "An electron or hole lies mostly in the host's states.", "r²SCAN": {"site_without_the_guest": {"neighbours": "4 Si at a mean 2.36 Å", "Voronoi_volume_A3": 20.8}, "guest_to_neighbours_A": {"Si": [2.07, 2.07, 2.09, 2.1]}, "guest_Voronoi_volume_A3": 15.3, "largest_move_of_the_host_A": 0.31, "guest_Bader_charge_e": -1.46, "levels": [], "segregation_energy_eV": 0.05}}, {"form": "in place of Si, 2.1 Å from the plane (the roomiest site)", "such_places_per_nm2": 4.5, "note": "An electron or hole lies mostly in the host's states.", "r²SCAN": {"site_without_the_guest": {"neighbours": "4 Si at a mean 2.36 Å", "Voronoi_volume_A3": 21.4}, "guest_to_neighbours_A": {"Si": [2.07, 2.08, 2.08, 2.11]}, "guest_Voronoi_volume_A3": 15.7, "largest_move_of_the_host_A": 0.31, "guest_Bader_charge_e": -1.45, "levels": [], "segregation_energy_eV": 0.06}}], "lowest_form": {"segregation_energy_eV": {"r²SCAN": -0.19, "HSE06": -0.2, "DD-PBE0": -0.19, "PBEsol": -0.16}, "agreement": "The methods agree on the sign. In r²SCAN, HSE06, DD-PBE0 and PBEsol the boundary binds the guest. They span 0.04 eV, or 20% of the largest."}, "structure": {"about": "The lowest form at the boundary, relaxed in r²SCAN, in Å, from the guest outwards. The boundary is normal to z.", "cell": [[11.549, 0.0, 0.0], [0.0, 11.549, 0.0], [0.0, 0.0, 31.003]], "atoms": "B 0.00 0.00 0.00; Si -0.01 0.58 -1.94; Si -0.01 1.62 1.26; Si 1.70 -1.06 0.52; Si -1.71 -1.06 0.52; Si -0.01 0.49 3.34; Si 1.89 -0.84 2.90; Si -1.91 -0.84 2.90; Si 0.00 -1.26 -3.43; Si 1.87 1.90 -2.56; Si -1.88 1.90 -2.56; Si 1.87 3.02 1.03; Si -1.89 3.02 1.03; Si 1.89 -3.15 -0.61; Si -1.90 -3.15 -0.61; Si 3.79 -0.02 0.00; Si -3.80 -0.02 0.00; Si 1.91 -2.56 -2.93; Si -1.92 -2.56 -2.92; Si 1.92 3.82 -1.19; Si -1.94 3.82 -1.19; Si 3.83 1.82 1.43; Si 3.84 0.67 -2.21; Si -3.86 0.67 -2.21; Si -3.85 1.82 1.43; Si -0.01 -4.50 -0.22; Si 3.83 0.46 3.35; Si -3.84 0.46 3.35; Si 3.84 -1.30 -3.49; Si -3.85 -1.30 -3.48; Si -0.01 5.13 -1.61; Si 1.91 -2.69 4.30; Si -1.93 -2.69 4.30; Si -0.01 -3.96 3.92; Si -0.01 -5.31 2.00; Si -0.01 1.27 5.56; Si -0.01 -0.65 -5.73; Si 1.90 2.55 -4.81; Si -1.92 2.55 -4.81; Si 1.90 4.89 2.41; Si -1.91 4.89 2.41; Si 3.81 -4.47 -0.20; Si -3.83 -4.47 -0.20; Si 5.77 -1.20 0.59; Si 1.92 -4.46 -4.32; Si -1.93 -4.46 -4.32; Si -0.01 3.85 -5.24; Si 1.92 0.64 -6.20; Si -1.93 0.64 -6.20; Si 5.77 -0.84 2.95; Si 5.76 3.07 1.04; Si 3.83 5.15 -1.60; Si 5.77 1.95 -2.60; Si -3.84 5.15 -1.60; Si 5.77 -3.22 -0.62; Si 3.83 -3.97 3.92; Si -3.85 -3.97 3.92; Si 1.92 2.55 6.02; Si -1.93 2.55 6.02; Si 3.83 -5.33 2.00; Si -3.84 -5.33 2.00; Si 1.92 4.56 4.78; Si -1.93 4.56 4.78; Si 3.84 1.25 5.57; Si -3.86 1.25 5.58; Si -0.01 -5.77 -3.88; Si 5.77 -2.56 -2.93; Si 3.84 -0.66 -5.77; Si -3.86 -0.66 -5.77; Si -0.01 -0.64 6.98; Si 5.76 3.85 -1.19; Si 1.91 -1.95 6.55; Si -1.93 -1.95 6.55; Si 3.83 3.84 -5.23; Si -3.84 3.84 -5.22; Si 0.00 -2.55 -7.14; Si 5.77 -2.71 4.32; Si 1.92 -3.82 -6.60; Si -1.93 -3.82 -6.60; Si 0.00 5.76 5.38; Si 3.84 -5.76 -3.88; Si -3.85 -5.76 -3.88; Si 5.77 2.57 -4.84; Si 5.76 4.93 2.42; Si 3.84 -0.65 6.99; Si -3.86 -0.65 6.99; Si 5.77 -4.47 -4.32; Si 5.77 0.64 -6.21; Si 3.84 -2.56 -7.16; Si -3.85 -2.56 -7.16; Si 5.77 2.55 6.01; Si -0.01 4.48 -7.49; Si 5.77 4.56 4.78; Si 3.84 5.76 5.38; Si -3.85 5.76 5.38; Si 1.92 1.29 -8.48; Si -1.93 1.29 -8.48; Si 5.76 -1.96 6.56; Si 1.92 -3.84 7.98; Si -1.93 -3.84 7.98; Si 1.92 3.20 8.32; Si -1.93 3.20 8.32; Si -0.01 -5.13 7.60; Si -0.01 0.00 9.26; Si -0.01 2.59 -8.90; Si 3.84 4.48 -7.48; Si -3.85 4.48 -7.47; Si 5.77 -3.82 -6.60; Si -0.01 -1.91 -9.45; Si 3.84 -5.13 7.60; Si -0.01 4.46 8.88; Si 1.92 5.76 -7.88; Si -3.86 -5.13 7.60; Si -1.93 5.77 -7.87; Si 1.92 1.30 9.71; Si -1.93 1.30 9.71; Si 3.84 0.00 9.26; Si 3.84 2.59 -8.90; Si -3.86 0.00 9.26; Si -3.85 2.59 -8.90; Si 1.92 -0.62 -9.89; Si -1.93 -0.62 -9.89; Si 5.77 1.29 -8.48; Si 3.84 -1.91 -9.46; Si -3.86 -1.91 -9.46; Si 5.77 -3.84 7.99; Si 5.77 3.20 8.31; Si 3.84 4.46 8.88; Si -3.86 4.46 8.88; Si -0.01 -1.92 10.63; Si 1.92 -3.21 10.23; Si -1.93 -3.21 10.23; Si 5.77 5.76 -7.86; Si 5.77 1.30 9.71; Si -0.01 -3.92 -10.70; Si 5.77 -0.62 -9.89; Si 3.84 -1.93 10.64; Si -3.86 -1.93 10.64; Si 1.92 -5.13 -10.10; Si -1.93 -5.13 -10.10; Si -0.01 3.33 -11.15; Si 3.85 -3.92 -10.70; Si -3.86 -3.92 -10.70; Si 5.76 -3.21 10.24; Si 3.84 3.33 -11.14; Si -3.85 3.33 -11.14; Si 1.92 0.16 -12.12; Si -1.93 0.16 -12.12; Si -0.01 5.11 11.16; Si 1.92 1.95 11.99; Si -1.93 1.95 11.99; Si 1.92 4.60 -11.56; Si -1.93 4.60 -11.56; Si -0.01 1.48 -12.54; Si 5.77 -5.13 -10.09; Si 1.92 -5.14 11.60; Si -1.93 -5.14 11.60; Si 3.84 5.11 11.16; Si -3.86 5.11 11.16; Si -0.01 -1.30 12.88; Si -0.01 3.21 12.56; Si 3.84 1.48 -12.54; Si -3.86 1.48 -12.54; Si 1.92 -0.01 13.28; Si -1.93 -0.01 13.28; Si 5.77 0.17 -12.12; Si 5.77 1.95 11.99; Si 3.84 -1.30 12.89; Si -3.86 -1.30 12.89; Si 3.84 3.21 12.56; Si -3.86 3.21 12.56; Si 5.77 4.59 -11.55; Si -0.01 -4.29 -13.06; Si 5.77 -5.14 11.61; Si 1.92 -1.18 -14.04; Si -1.93 -1.18 -14.04; Si 3.84 -4.30 -13.06; Si -3.86 -4.30 -13.06; Si 5.77 -0.01 13.28; Si -0.01 -3.18 14.30; Si -0.01 -2.44 -14.46; Si 1.92 -4.49 13.88; Si -1.93 -4.49 13.88; Si 1.92 -5.61 -13.48; Si -1.93 -5.61 -13.48; Si -0.01 1.85 -14.90; Si 3.84 -3.18 14.30; Si -3.86 -3.18 14.30; Si 3.84 -2.44 -14.46; Si -3.86 -2.44 -14.46; Si 5.77 -1.18 -14.04; Si -0.01 3.86 14.86; Si 3.84 1.85 -14.90; Si -3.86 1.85 -14.90; Si 1.92 0.65 15.50; Si -1.93 0.65 15.50; Si 5.77 -4.49 13.88; Si 5.77 -5.61 -13.48; Si 3.84 3.86 14.86; Si -3.86 3.86 14.86; Si 1.92 5.15 15.29; Si -1.93 5.15 15.29; Si 5.77 0.65 15.50; Si 5.77 5.15 15.29"}, "notes_on_the_results": {"doubts": ["The copies in a grain's middle span 0.15 eV, so it's unlike the perfect crystal, and the zero is rough.", "In r²SCAN, in the perfect crystal, an electron or hole lies mostly in the host's states and not at the guest, so the energy depends on the cell's size and k-points.", "In r²SCAN, HSE06, DD-PBE0 and PBEsol, in a grain's middle and at the boundary, an electron or hole lies mostly in the host's states and not at the guest, so the energy depends on the cell's size and k-points.", "In DD-PBE0, in a grain's middle and at the boundary, the program questioned a state or an energy (uneven_filling)."]}, "run_times": ["relaxations with the learned potential PET-MAD, which propose the guest's sites, 2 runs (204 to 216 atoms): 52 to 115 s each on 16 vCPUs (AMD EPYC, Intel Xeon).", "r²SCAN relaxation, 30 runs (204 to 216 atoms): 67 to 5,202 s each on 8 vCPUs (AMD EPYC, Intel Xeon).", "r²SCAN relaxation, in which at least one calculation stopped for want of memory: 461 s on 8 vCPUs (AMD EPYC).", "r²SCAN relaxation (216 atoms): 30 s on one H200.", "r²SCAN single point, with a search for lower electronic states, in the DFT code, 16 runs (204 to 216 atoms): 238 to 1,329 s each on 8 vCPUs (AMD EPYC, AMD EPYC 9755, Intel Xeon).", "r²SCAN band edges of the perfect crystal (2 atoms): 3 s on 16 vCPUs (AMD EPYC).", "HSE06 stresses of the perfect crystal, for its lattice, in the DFT code (2 atoms): 7 s on 16 vCPUs (AMD EPYC).", "HSE06 single point, with a search for lower electronic states, in the DFT code, 3 runs (204 atoms): 24 to 29 s each on one H100.", "HSE06 band edges of the perfect crystal (2 atoms): 5 s on 16 vCPUs (AMD EPYC).", "r²SCAN electronic permittivity of the perfect crystal (2 atoms): 3 s on 16 vCPUs (AMD EPYC).", "DD-PBE0 stresses of the perfect crystal, for its lattice, in the DFT code (2 atoms): 12 s on 16 vCPUs (AMD EPYC).", "DD-PBE0 single point, with a search for lower electronic states, in the DFT code, 3 runs (204 atoms): 25 to 28 s each on one H100.", "DD-PBE0 band edges of the perfect crystal (2 atoms): 5 s on 16 vCPUs (AMD EPYC).", "PBEsol stresses of the perfect crystal, for its lattice, in the DFT code (2 atoms): 3 s on 16 vCPUs (AMD EPYC).", "PBEsol single point, with a search for lower electronic states, in the DFT code, 3 runs (204 atoms): 393 to 591 s each on 8 vCPUs (AMD EPYC 9755, Intel Xeon, Intel Xeon 6975P-C).", "PBEsol band edges of the perfect crystal (2 atoms): 3 s on 16 vCPUs (AMD EPYC)."]}